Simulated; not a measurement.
{"formula": "Li4Ho3TmS8", "space_group": "R-3m", "property": "relaxed structure and formation energy", "method": {"name": "r²SCAN", "program": "our DFT code", "known_error": "On compounds of trivalent lanthanides with 4f in the core in our tests, it missed measured volumes by 1.5% and five formation enthalpies by 0.1 eV per atom on average. Its competing phases and elements may have used any of our builds. Put on one zero, their energies agreed within 0.13 meV per atom in nine of ten, but about one magnetic run in fifty ended in another state."}, "notes": ["A learned potential took the relaxation's first steps, and DFT finished it. No distortion of lower symmetry was looked for, except any that an order of spins or orbitals brings, so the crystal may be unstable against one.", "The hull is built from a list of measured and predicted phases of these elements, in the same method. Most of those were relaxed by a learned potential and then loosely by DFT, which in a few left the potential's cell as it was.", "A label such as Li1 counts that element's sites, in the structure's order.", "The formation energy is relative to bcc Li, hcp Ho (taken without spin, though weak 5d moments would lower that metal by about 20 meV per atom in r²SCAN with 4f frozen), hcp Tm (taken without spin, though weak 5d moments would lower that metal by about 25 meV per atom in r²SCAN with 4f frozen) and orthorhombic S₈.", "Our list of phases has no other structure of this formula, so none was compared.", "Ho and Tm are calculated as trivalent, with their 4f electrons held in the core, so those moments and levels are left out. Their PAW files are pslibrary's, regenerated with an added f projector that was set by agreement with VASP.", "Holding 4f in the core leaves false steps in formation energy from one lanthanide to the next. The energy above the hull mostly cancels these steps. A frozen 4f shell overstates the lanthanides' contraction. In our r²SCAN tests against measured cells, insulators' volumes were typically 2% too large with Pr or Nd and 1 to 2% too small with Dy to Tm, against 0.5% too large with Y, La or Lu. Tm's empty 4f level may really lie below the conduction band, and narrow the gap.", "The gap in r²SCAN is usually too narrow, unless a real 4f level lies inside it."], "caution": "Some of these results are doubtful; see the notes after them.", "structure": {"cell": {"a": 7.748, "c": 18.477}, "sites": [["Li", "3a", 0, 0, 0], ["Li", "9e", 0.5, 0, 0], ["Ho", "9d", 0.5, 0, 0.5], ["Tm", "3b", 0, 0, 0.5], ["S", "6c", 0, 0, 0.2496], ["S", "18h", 0.1656, 0.8344, 0.5826]], "relaxed_in": "r²SCAN", "before_relaxation": {"source": "a calculated one from the Alexandria database", "space_group": "R-3m", "cell": {"a": 7.771, "c": 18.508}, "sites": [["Li", "3a", 0, 0, 0], ["Li", "9e", 0.5, 0, 0], ["Ho", "9d", 0.5, 0, 0.5], ["Tm", "3b", 0, 0, 0.5], ["S", "6c", 0, 0, 0.25], ["S", "18h", 0.1657, 0.8343, 0.583]]}}, "values": {"formation_energy_eV_per_atom": -2.134, "energy_above_hull_meV_per_atom": 0, "band_gap_eV": 2.38, "density_g_per_cm3": 4.92, "volume_Å3_per_atom": 20.01, "magnetic_order_without_4f_moments": "none", "dimensions_of_bonding": 3, "is_polar": false, "nearest_neighbours_Å": {"Tm–S": 2.7, "Ho–S": 2.71, "Li–S": 2.72}, "neighbours": {"Li1": "6 S at 2.73 Å [LiS₆ octahedron]", "Li2": "6 S at 2.72 Å [LiS₆ octahedron]", "Ho": "6 S at 2.71 Å [HoS₆ octahedron]", "Tm": "6 S at 2.70 Å [TmS₆ octahedron]", "S1": "3 Ho at 2.71 Å and 3 Li at 2.72 Å", "S2": "1 Tm at 2.70 Å, 2 Ho at 2.71 Å and 3 Li (2 at 2.72 and 1 at 2.73 Å)"}, "shortest_distances_of_other_pairs_Å": {"Li–Ho": 3.81, "Li–Tm": 3.81, "Li–Li": 3.87, "Ho–Ho": 3.87, "Ho–Tm": 3.87}, "lowest_mixture_of_other_formulas": [{"formula": "LiHoS2", "space_group": "R-3m", "share_of_atoms": 0.75, "formation_energy_eV_per_atom": -2.132, "structure_is_from": "the Materials Project"}, {"formula": "LiTmS2", "space_group": "R-3m", "share_of_atoms": 0.25, "formation_energy_eV_per_atom": -2.141, "structure_is_by_analogy": true}], "energy_above_that_mixture_meV_per_atom": 0}, "notes_on_the_results": {"notes": ["Through its 6 S, Li1 shares edges with 6 Li and 6 Ho, and corners with 6 Tm. Through its 6 S, Li2 shares edges with 6 Li, 4 Ho and 2 Tm, and corners with 6 Ho. Through its 6 S, Ho shares edges with 6 Li, 4 Ho and 2 Tm, and corners with 6 Li. Through its 6 S, Tm shares edges with 6 Li and 6 Ho, and corners with 6 Li.", "No moments survive from a start with parallel spins.", "Whether the band gap is direct is left open, since the calculated cell is nearly 4 copies of a smaller one, whose bands it folds together."]}, "run_times": {"relaxation_and_ground_state": ["The learned potential PET-OMat, first guess at the structure, which DFT may not use (16 atoms): 7 s on 4 vCPUs (Intel Xeon).", "Our DFT code, r²SCAN single point, 2 runs (16 atoms): 16 s (5×5×5 k-mesh) and 17 s (3×3×3 k-mesh, spin-polarised) on 4 vCPUs (Intel Xeon).", "Our DFT code, r²SCAN relaxation (16 atoms, 3×3×3 k-mesh, 6 steps): 18 s on 4 vCPUs (Intel Xeon).", "Our DFT code, r²SCAN single point with band energies (16 atoms, 3×3×3 k-mesh, bands at 49 k-points): 9 s on 16 vCPUs (Intel Xeon).", "Our DFT code, r²SCAN single point with band energies (16 atoms, 3×3×3 k-mesh, bands at 15 k-points): 18 s on 4 vCPUs (Intel Xeon).", "Together these used 7.5 vCPU-minutes."]}}